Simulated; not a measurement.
{"formula": "YScZn2Sn2", "space_group": "P6_3/mmc", "property": "orbital make-up of the electronic states", "method": {"name": "r²SCAN, with Löwdin's projections of the states", "program": "our DFT code", "known_error": "In our tests on 61 crystals, our DFT code and VASP agreed within 0.05 eV on a centre and 1 point on a share nine times in ten, but another choice of orbitals often changes a share by 10 to 60% of itself, and typically moves a centre by 0.1 eV, or by 0.3 for an early metal's d and 0.7 for a metal's p."}, "notes": ["Our DFT code projects the states on free atoms' orbitals, made orthogonal by Löwdin's method, and our own script averages over energy, so counts and shares are approximate.", "A shell's centre is the mean energy of the middle 80% of its filled states, over all its element's atoms, and its marks are the means around their 10% and 90% points. Its count includes its share of the bonds, so a formally empty shell has one too.", "In our tests against measurement (in arXiv:1505.05245 and arXiv:2007.11150), r²SCAN put the d states of Zn and Cd 1.6 to 3.2 eV too high.", "Energies are from the Fermi level, and states are counted down to −17 eV. A shell may have gaps between its marks, so its centre is a mean and needn't be a level. Weight in a distant band can pull a mark far out, and the centre too.", "Densities of states are of both spins, and are converged to about 5%, except beside narrow peaks and in dips. Those at the Fermi level are averaged over about 0.1 eV, so beside a steep edge they take in its tail.", "The rest of the states lies in shells that aren't named, such as most elements' outer s, or in no orbital, as between the atoms. Most metals' empty p shells aren't projected on, so their neighbours' counts and shares take in part of that weight.", "The d shells of Y and Sc are wide enough to take in part of the neighbours' states, so their weight in the filled states and at the Fermi level can be too high.", "These states are calculated without spin–orbit coupling, which would split Sn 5p."], "caution": "The crystal's structure or ground state is in some doubt; see the notes after the results.", "structure": {"cell": {"a": 4.429, "c": 15.397}, "sites": [["Y", "2b", 0, 0, 0.25], ["Sc", "2a", 0, 0, 0], ["Zn", "4f", "1/3", "2/3", 0.1566], ["Sn", "4f", "1/3", "2/3", 0.6069]], "relaxed_in": "r²SCAN", "starting_structure": "a calculated one from the Open Quantum Materials Database"}, "values": {"filled_shells": {"Y 4d": {"electrons_per_atom": 2.6, "centre_eV": -2.59, "lower_mark_eV": -7.1, "upper_mark_eV": -0.8}, "Sc 3d": {"electrons_per_atom": 1.9, "centre_eV": -1.99, "lower_mark_eV": -5.9, "upper_mark_eV": -0.6}, "Zn 3d": {"electrons_per_atom": 9.9, "centre_eV": -8.01, "lower_mark_eV": -8.3, "upper_mark_eV": -7.7}, "Sn 5s": {"electrons_per_atom": 1.5, "centre_eV": -8.09, "lower_mark_eV": -9.6, "upper_mark_eV": -4.4}, "Sn 5p": {"electrons_per_atom": 3.6, "centre_eV": -2.84, "lower_mark_eV": -5.9, "upper_mark_eV": -1.2}}, "states_at_the_fermi_level_per_eV_per_atom": 0.18, "mean_states_per_eV_per_atom_in_ranges_from_the_fermi_level": {"−1.5 to 0 eV": 0.35, "−0.3 to 0 eV": 0.14, "0 to 0.3 eV": 0.22, "0 to 1.5 eV": 0.56}, "shares_at_the_fermi_level_percent": {"Sc 3d": 43, "Y 4d": 24, "Sn 5p": 14, "Sn 5s": 1, "Zn 3d": 1, "the rest": 17}, "states_at_the_fermi_level_per_eV_per_atom_of_its_element": {"Y 4d": 0.26, "Sc 3d": 0.47, "Zn 3d": 0.005, "Sn 5s": 0.007, "Sn 5p": 0.074}}, "ground_state": {"method": "r²SCAN", "program": "our DFT code", "energy_above_hull_meV_per_atom": 30, "magnetic_order": "none"}, "notes_on_the_results": {"notes": ["Within 1.5 eV of the Fermi level the density of states, per eV and atom and averaged over about 0.1 eV, is highest (1.18) at the upper end of that range. Within 1.5 eV of the Fermi level it is lowest (0.10) at −0.35 eV.", "The remaining notes are on the crystal's structure and ground state.", "The crystal lies 30 meV per atom above another structure of this formula, one from OQMD in space group P6_3/mmc too but with its atoms arranged differently."]}, "run_times": {"this_property": ["Our DFT code, r²SCAN single point with density of states (12 atoms, 243 k-points, 1,445-point k-mesh for the density of states): 32 s on 16 vCPUs (Intel Xeon)."]}}